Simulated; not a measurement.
{"formula": "Fe5CoAl6", "space_group": "P2/m", "property": "surface energy and work function", "of": {"face": "(0 0 1)", "terminations": ["FeCoAl2, with 2 Al at 1.97 Å beneath it as cut", "2 Al, with 2 Fe at 0.11 Å beneath it as cut"]}, "method": {"name": "r²SCAN on a slab", "program": "dft", "known_error": "In our r²SCAN tests on four faces of Fe and Ni, work functions were 0.25 to 1.0 eV too low, and Fe's mean surface energy matched measurement; other magnets' are untested."}, "notes": ["The slab was started in the crystal's magnetic order, and no other was tried at the face.", "The surface stress is rough: in our test on one face of a metal, it went from 0.8 to 1.9 N/m with the mesh and the thickness.", "The moments are sizes, for each element's outermost atoms, however deep those lie. Each is within a sphere whose radius is about 0.4 of its atom's shortest bond, so a change in that bond at the face changes the value by that alone.", "The cut breaks 24.7 Fe–Al (2.49 to 2.58 Å), 16.4 Al–Al (2.75 to 2.92 Å), 8.2 Co–Al (2.47 Å), 8.2 Fe–Fe (2.81 to 2.98 Å) and 4.1 Fe–Co (2.87 Å) bonds per nm², for the two new faces together.", "The slab's two sides differ, so its energy and stress are their means, and any pair of numbers is in the order of the terminations.", "The slab is bare and stoichiometric. A learned potential (PET-OMat) chose its cut and starting positions, from which r²SCAN relaxed it, with its middle held. A reconstruction may have been missed, and no other thickness was tried.", "The remaining notes are on the crystal's structure and ground state.", "r²SCAN puts the magnetic metals Cr, Fe and Co too low in energy beside many of their compounds, so one that has been made can seem unstable, most of all where that element is among its competing phases.", "r²SCAN can give a metal moments that are too large, or that the real one lacks, and can choose the wrong order."], "caution": "The crystal's structure or ground state is in some doubt; see the notes after the results.", "values": {"mean_surface_energy_J_per_m2": 1.88, "work_function_eV": [4.55, 4.66], "mean_tensile_surface_stress_averaged_over_directions_N_per_m": 1.5, "outer_atoms_move_out_from_slab_middle_A": [{"Fe": -0.07, "Co": -0.09, "Al": 0.16}, {"Al": 0.11}], "moment_within_spheres_of_topmost_atoms_μB": [{"Fe": 2.53}, {"Fe": 2.5}], "their_moment_within_spheres_in_the_crystal_μB": [{"Fe": 2.22}, {"Fe": 2.17}]}, "structure": {"cell": {"a": 4.063, "b": 5.989, "c": 6.256, "beta": 103.55}, "sites": [["Fe", "1a", 0, 0, 0], ["Fe", "2m", 0.3486, 0, 0.6621], ["Fe", "2n", 0.3534, 0.5, 0.6525], ["Co", "1b", 0, 0.5, 0], ["Al", "2j", 0.5, 0.2604, 0], ["Al", "4o", 0.146, 0.253, 0.3243]], "relaxed_in": "r²SCAN", "starting_structure": "a calculated one from the Alexandria database", "slab": {"atoms": 48, "thickness_A": 12.2, "surface_cell": {"a": 5.99, "b": 8.13, "gamma": 90.0}}}, "ground_state": {"method": "r²SCAN", "program": "dft", "energy_above_hull_meV_per_atom": 48, "magnetic_order": "antiferromagnetic", "kind_of_order_is_decided_in_this_method": false}, "notes_on_the_results": {"notes": ["The remaining notes are on the crystal's structure and ground state.", "The crystal's relaxation began in space group Cmmm with 12 atoms in the primitive cell, and didn't keep that symmetry.", "Another structure of this formula, one from Alexandria in space group Cmmm, lies 22 meV per atom below the crystal.", "The magnetic order is undecided, since a last start reached a state below the one that is given, and no other orders were tried there.", "Relaxed from the opposed order's symmetrised structure and larger moments, the crystal reaches a state with parallel spins that lies 3.0 meV per Fe below the state that is given."]}, "run_times": {"this_property": ["The learned potential PET-OMat, first guess at the structure, which DFT may not use (24 atoms): 9 s on 4 vCPUs (AMD EPYC).", "The learned potential PET-OMat, screening and relaxations of candidate slabs, 4 runs: from 68 s (at most 96 atoms, 1 face) to 6.3 min (at most 96 atoms, 11 faces) on 16 vCPUs (AMD EPYC), summing to 11 min.", "r²SCAN relaxation in a fixed cell, 5 runs (spin-polarised, cell with vacuum): from 1.9 min (48 atoms, 30 k-points, 7 steps) to 12 min (72 atoms, 25 k-points, 7 steps) on 16 vCPUs (AMD EPYC), summing to 33 min.", "r²SCAN single point, 8 runs (spin-polarised): from 57 s (24 atoms, 693 k-points) to 7.6 min (72 atoms, 49 k-points, cell with vacuum) on 16 vCPUs (AMD EPYC), summing to 28 min.", "Together these used 19 vCPU-hours.", "These runs were for 5 cuts of its faces together."]}}